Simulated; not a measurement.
{"formula": "Au6ZnGa2", "space_group": "C2/m", "property": "optical response and colour of a metal", "method": {"name": "r²SCAN", "program": "dft", "known_error": "In our tests on 21 metals, its reflectance near 633 nm missed the measured one by 4 percentage points in the median, but by 19 to 28 in copper, TiN and AuAl₂, and in an earlier test by 38 in VN."}, "notes": ["The spectrum is that of independent particles, without local fields or spin–orbit coupling. The free electrons' damping isn't calculated, but taken as 0.1 eV. The transitions between bands are smeared by 0.1 eV, and their lifetimes, which would smooth peaks and dips, are left out.", "A reflectance is a flat surface's at normal incidence, and the colour is that of its mirror reflection in daylight. They and ε are means over polarisations. The film is free-standing and has that mean ε, and the sunlight is AM1.5G. The sphere is far smaller than the wavelength, and a value for a range is a mean over photon energy.", "r²SCAN puts the filled d bands of Au too high, so any transitions from them begin too low, in a true metal by some tenths of an eV.", "The lowest plasmon is taken as the first energy at which ε₁ rises through zero with an ε₂ under 2, or under 5 if that zero is sharp."], "structure": {"cell": {"a": 11.65, "b": 4.609, "c": 7.49, "beta": 127.45}, "sites": [["Au", "4i", 0.1665, 0, 0.8498], ["Au", "4i", 0.2973, 0, 0.3346], ["Au", "4i", 0.4899, 0, 0.178], ["Zn", "2a", 0, 0, 0], ["Ga", "4i", 0.1269, 0, 0.4565]], "relaxed_in": "r²SCAN", "starting_structure": "a calculated one from the Alexandria database"}, "values": {"unscreened_plasma_energy_of_free_electrons_eV": 6.48, "least_unscreened_plasma_energy_over_polarisations_eV": 5.82, "polarisation_of_plasmon_and_onset": "in the direction in which the crystal conducts best", "lowest_plasmon_eV": null, "interband_onset_eV": null, "reflectance_percent": {"450 nm": 69, "550 nm": 77, "633 nm": 80, "650 nm": 80}, "permittivity_at_633_nm": {"ε1": -22, "ε2": 16}, "interband_ε2": {"0.5 eV": 100, "0.75 eV": 80, "1 eV": 55, "1.25 eV": 38, "1.5 eV": 32, "2 eV": 14, "3 eV": 7.2, "5 eV": 4.8}, "plasmonic_quality_−ε1/ε2_at_633_nm": 1.4, "colour_CIELAB": {"L*": 90, "a*": 0, "b*": 6, "C*": 6}, "sunlight_absorbed_by_an_opaque_piece_percent": 22, "daylight_through_a_10_nm_film_percent": 26, "width_of_hyperbolic_range_eV": 0.0, "absorption_of_a_small_sphere_in_water_um2_per_um3": {"400 to 700 nm": 17, "700 to 1350 nm": 2.3}, "mean_interband_ε2_from_800_to_2500_nm": 59}, "ground_state": {"method": "r²SCAN", "program": "dft", "energy_above_hull_meV_per_atom": 58, "magnetic_order": "none"}, "notes_on_the_results": {"notes": ["The free electrons' plasma energy is 6.48 eV (7.5 along b, 6.1 perpendicular to the bc plane and 5.8 along c). The plasmon is given for light polarised in the direction in which the crystal conducts best. That polarisation's ε₁ first rises through zero at 9.08 eV, but with an ε₂ of 2.5 that is too damped to count as a plasmon. With such a loss a zero counts only if its width is under a fifth of its energy, and this one's width is more than that energy. That polarisation has no plasmon up to 22 eV.", "For light polarised in the direction in which the crystal conducts best, the ε₂ of the transitions between bands is already over 1 at 0.3 eV, the lowest energy that is looked at, so no onset is given.", "At 633 nm, depending on the polarisation, the reflectance runs from 78 to 81%, a contrast of 4 points by the unrounded values.", "The absorption of a small sphere of it in water has no strong, clear peak between 0.5 and 5 eV, but rises to 98 μm² per μm³ by 5 eV. The sphere's plasmon needs ε₁ near −3.5 and a small ε₂.", "From 7.57 eV to 8 eV, the highest that is looked at, ε₁ is negative for one polarisation and positive for another. But to count as hyperbolic it has to be larger in size than ε₂ in both, and no such range is 0.05 eV wide. Within that stretch it comes nearest at 7.84 eV, where ε is −0.49 + 2.9i along b and 0.14 + 3.2i at 49° from a."]}, "run_times": {"this_property": ["r²SCAN single point with independent-particle optics (9 atoms, 400 k-points, 200-point k-mesh for the optics, 126 bands, k·p interpolation between the k-points): 3.0 min on 4 vCPUs (AMD EPYC)."]}}